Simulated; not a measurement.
{"formula": "K2Ag2PuTe4", "space_group": "C2/m", "property": "effective masses", "method": {"name": "r²SCAN+rVV10 without spin–orbit coupling or phonons, as the bare bands' conductivity masses, averaged over each edge's carriers at 300 K", "program": "The DFT code and BoltzTraP2 26.3.1", "known_error": "We have no test on magnets or on bands as narrow as its electrons', whose masses depend strongly on the functional, and whose real carriers often hop as small polarons."}, "notes": ["A carrier's mass is the harmonic mean over directions.", "The distance to the next band is the least at one k-point, among the states within 0.1 eV of the edge.", "The masses are averaged over magnetic domains.", "The moments are held in their order, which a real crystal may have lost at 300 K. Another order, even of nearly the same energy, can halve or double a heavy mass.", "In reality an actinide's 5f bands are much changed by spin–orbit coupling and by correlation, which are left out, so the figures for any edge that is made of them are only a rough guide.", "The remaining notes are on the crystal's structure and ground state.", "A partly filled 5f shell has several states in r²SCAN, and a calculation can end in one that is up to 0.1 eV per atom above the lowest, with another gap and another ranking of the magnetic orders.", "The ground state's band edges weren't searched for again with spin–orbit coupling, so its gap with that may be too wide. The ground state's two gaps alone don't show whether spin–orbit coupling has inverted the bands.", "r²SCAN+rVV10 can choose the wrong magnetic order, or give one to a crystal that really has none."], "caution": "Some of these results are doubtful; see the notes after them.", "structure": {"cell": {"a": 16.191, "b": 4.457, "c": 8.362, "beta": 110.42}, "sites": [["K", "4i", 0.1327, 0, 0.5733], ["Ag", "4i", 0.3154, 0, 0.0129], ["Pu", "2a", 0, 0, 0], ["Te", "4i", 0.1987, 0, 0.2057], ["Te", "4i", 0.4881, 0, 0.2475]], "relaxed_in": "r²SCAN+rVV10", "starting_structure": "a calculated one from the Alexandria database"}, "values": {"electron_mass_mₑ": 4.4, "electron_masses_by_direction_mₑ": {"at 4° from a": 2.2, "along b": 6.3, "at 4° from the normal to the ab plane": 14}, "electron_density_of_states_mass_mₑ": 6.0, "effective_density_of_conduction_states_at_300_K_per_cm3": 3.7e+20, "distance_to_the_next_conduction_band_of_its_spin_eV": 0.01, "hole_mass_mₑ": 0.99, "hole_masses_by_direction_mₑ": {"along b": 0.41, "at 5° from a": 2.2, "at 5° from the normal to the ab plane": 6.1}, "hole_density_of_states_mass_mₑ": 1.4, "effective_density_of_valence_states_at_300_K_per_cm3": 4.3e+19, "distance_to_the_next_valence_band_of_its_spin_eV": 0.17}, "ground_state": {"method": "r²SCAN+rVV10", "program": "dft", "energy_above_hull_meV_per_atom": 0, "magnetic_order": "antiferromagnetic"}, "notes_on_the_results": {"notes": ["HSE06 leaves no gap, so the real crystal may be a semimetal without these band edges.", "The magnetic cell is twice as large as the crystal's primitive cell. That folds the bands, so the next band can be the same one, brought from another wavevector.", "A check of the slopes at some points suggests that the interpolation makes the electrons about 10% too heavy.", "The remaining notes are on the crystal's structure and ground state.", "The ground state's moments on plutonium are the spins alone, without the orbital moments that spin–orbit coupling brings. The real moments on plutonium, and their order, may be quite different, or they may vanish.", "In r²SCAN+rVV10, a gap as narrow as this crystal's is often half the real one, or less."]}, "run_times": {"this_property": ["r²SCAN+rVV10 single point with band energies, 5 runs (18 atoms, 80 k-points, spin-polarised): from 4.3 min (bands at 293 k-points) to 9.2 min (bands at 320 k-points) on 16 vCPUs, summing to 35 min.", "BoltzTraP2, band interpolation and Boltzmann transport (18 atoms, 12 bands, 587 irreducible k-points): 9 s on 4 vCPUs (AMD EPYC).", "Together these used 9.4 vCPU-hours."]}}